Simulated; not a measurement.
{"formula": "BiSI", "space_group": "Pnma", "property": "relaxed structure and ground state", "method": {"name": "revPBE", "program": "dft", "in_general": "The crystal is relaxed with density functional theory in a plane-wave PAW code, using revPBE, a GGA functional, with spin. DFT starts from a learned potential's guess (PET-MAD or PET-OMat) where that lies near the starting structure, and from the starting structure too where the guess goes far. A few collinear magnetic orders are tried wherever a moment survives, and the relaxation keeps the starting symmetry unless such an order lowers it. All this is at 0 K, for perfectly ordered crystals, without zero-point energy, spin–orbit coupling, a Hubbard U or long-range dispersion forces.", "caveats": ["Spin–orbit coupling, which is left out, may narrow this gap. In our tests on 266 insulators with bismuth, pooled over methods from PBE and r²SCAN to hybrids and G₀W₀, it took 0.45 eV off the gap in the median, and up to 1.7."]}, "caution": "Some of these results are doubtful; see the notes after them.", "values": {"volume_Å3_per_atom": 52.61, "density_g_per_cm3": 3.87, "formation_energy_eV_per_atom": -0.399, "band_gap_eV": 2.19, "least_direct_gap_eV": 2.24, "magnetic_order": "none"}, "structure": {"cell": {"a": 11.638, "b": 4.324, "c": 12.546}, "sites": [["Bi", "4c", 0.0569, 0.25, 0.1184], ["S", "4c", 0.3678, 0.25, 0.4874], ["I", "4c", 0.537, 0.25, 0.7828]], "relaxed_in": "revPBE", "starting_structure": "a measured one from the Crystallography Open Database", "before_relaxation": {"space_group": "Pnma", "cell": {"a": 8.46, "b": 4.14, "c": 10.15}, "sites": [["Bi", "4c", 0.13, 0.25, 0.127], ["S", "4c", 0.325, 0.25, 0.46], ["I", "4c", 0.48, 0.25, 0.82]]}}, "measured": ["Measured at an unlisted temperature: a = 8.460 Å, b = 4.140 Å and c = 10.150 Å (Dönges, Zeitschrift für anorganische und allgemeine Chemie 263, 112, 1950; COD 1535800). The relaxed volume is 77.6% larger. In the measured cell, the relaxed fractional coordinates put every atom within 0.63 Å of its measured place."], "notes_on_the_results": {"notes": ["Relaxed BiSI: space group Pnma, 12 atoms in the primitive cell, 52.61 Å³ per atom, 3.87 g/cm³", "Neighbours: Bi has 3 S (1 at 2.57 and 2 at 2.85 Å) and 2 I at 3.18 Å [BiS₃I₂ square pyramid]. S has 3 Bi (1 at 2.57 and 2 at 2.85 Å). I has 2 Bi at 3.18 Å (86° apart). The shortest Bi–Bi distance is 3.91 Å.", "The strongest bonds, judged by their lengths, form chains, and the shortest contact between those is S–I at 4.81 Å.", "DFT ends in this structure both from the starting structure and from a learned potential's guess.", "Formation energy: −0.399 eV per atom, from rhombohedral Bi (space group R-3m), orthorhombic S₈ (space group Fddd) and solid I₂ (space group Cmce).", "Magnetism: no moments survive from a start with parallel spins.", "Band gap (revPBE): 2.19 eV, indirect, from a point near k = (0.33, 0.17, 0) to the zone-boundary point k = (0.5, 0, 0.5). The least direct gap is 2.24 eV, at a point near k = (0, 0, 0.17). Spin–orbit coupling, which is left out, may narrow this gap. In our tests on 266 insulators with bismuth, pooled over methods from PBE and r²SCAN to hybrids and G₀W₀, it took 0.45 eV off the gap in the median, and up to 1.7. Here k is in the reciprocal axes of the conventional cell."], "on_the_method": {"caveats": ["Its layers, chains or molecules are all but unbound in this functional, so its volume probably depends on where the relaxation stopped."]}}, "run_times": {"this_calculation": ["revPBE single point, 2 runs (12 atoms, 36 k-points, spin-polarised): 19 to 20 s each on 4 vCPUs (AMD EPYC).", "revPBE relaxation, 4 runs (12 atoms): from 7 s (12 k-points, 2 steps) to 42 s (36 k-points, 16 steps) on 4 vCPUs (AMD EPYC), summing to 88 s.", "revPBE relaxation (12 atoms, 72 k-points, 2 steps): 7 s on 16 vCPUs (AMD EPYC).", "revPBE single point with band energies (12 atoms, 20 k-points, bands at 56 k-points): 32 s on 16 vCPUs (Intel Xeon).", "revPBE single point with band energies (12 atoms, 20 k-points, bands at 33 k-points): 18 s on 4 vCPUs (Intel Xeon).", "Together these used 20 vCPU-minutes."]}}